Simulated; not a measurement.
{"formula": "Ba2(NO3)(OH)3", "space_group": "P-62m", "property": "effective masses", "method": {"name": "r²SCAN without spin–orbit coupling or phonons, as the bare bands' conductivity masses, averaged over each edge's carriers at 300 K", "program": "The DFT code and BoltzTraP2 26.3.1"}, "notes": ["A carrier's mass is the harmonic mean over directions.", "The distance to the next band is the least at one k-point, among the states within 0.1 eV of the edge.", "A density-of-states mass gives the effective density of states at 300 K, and can lie under the conductivity mass where a band isn't parabolic.", "The remaining notes are on the crystal's structure and ground state.", "The gap in r²SCAN is typically 20 to 30% too narrow, by our tests."], "caution": "Some of these results are doubtful; see the notes after them.", "structure": {"cell": {"a": 6.94, "c": 3.809}, "sites": [["Ba", "2c", "1/3", "2/3", 0], ["N", "1a", 0, 0, 0], ["H", "3g", 0.3092, 0, 0.5], ["O", "3f", 0.8194, 0, 0], ["O", "3g", 0.4484, 0, 0.5]], "relaxed_in": "r²SCAN", "starting_structure": "a measured one from the Crystallography Open Database"}, "values": {"electron_mass_mₑ": 5.6, "electron_masses_by_direction_mₑ": {"in the ab plane": 8.1, "along c": 3.5}, "electron_density_of_states_mass_mₑ": 4.6, "effective_density_of_conduction_states_at_300_K_per_cm3": 2.5e+20, "conduction_bottom_at": "A", "distance_to_the_next_conduction_band_eV": 3.45, "hole_mass_mₑ": 1.8, "hole_masses_by_direction_mₑ": {"in the ab plane": 2.5, "along c": 1.1}, "hole_density_of_states_mass_mₑ": 1.8, "effective_density_of_valence_states_at_300_K_per_cm3": 6e+19, "valence_top_at": "A", "distance_to_the_next_valence_band_eV": 0.13}, "ground_state": {"method": "r²SCAN", "program": "dft", "energy_above_hull_meV_per_atom": 0, "magnetic_order": "none"}, "notes_on_the_results": {"on_the_method": {"known_error": "We have no test on bands as narrow as its electrons', whose masses depend strongly on the functional, and whose real carriers often hop as small polarons, while in our tests the holes' masses of nine semiconductors were 13% off HSE06's."}}, "run_times": {"this_property": ["r²SCAN single point with band energies, 2 runs (12 atoms, 96 k-points): 12 s (bands at 20 k-points) and 14 s (bands at 42 k-points) on 4 vCPUs (AMD EPYC).", "r²SCAN single point with band energies, 3 runs (12 atoms, 96 k-points): from 10 s to 13 s (both of those: bands at 320 k-points) on 16 vCPUs (AMD EPYC), summing to 35 s.", "BoltzTraP2, band interpolation and Boltzmann transport (12 atoms, 4 bands, 234 irreducible k-points): 4 s on 4 vCPUs (Intel Xeon).", "Together these used 11 vCPU-minutes."]}}